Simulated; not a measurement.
{"formula": "Ta4CrMn3", "space_group": "P4/mmm", "property": "relaxed structure and formation energy", "method": {"name": "r²SCAN", "program": "our DFT code", "known_error": "On magnetic metals in our tests, it missed measured formation enthalpies by 0.08 eV per atom and volumes by 2% on average. Its competing phases and elements may have used any of our builds. Put on one zero, their energies agreed within 0.13 meV per atom in nine of ten, but about one magnetic run in fifty ended in another state."}, "notes": ["A learned potential took the relaxation's first steps, and DFT finished it. No distortion of lower symmetry was looked for, except any that an order of spins or orbitals brings, so the crystal may be unstable against one.", "The values with spin–orbit coupling rest on a further run, with no atom moved and the spins started along c. All the others leave it out. In our tests on six compounds, our DFT code and VASP differed by 0.01 eV per atom on average in the coupling's effect on the formation energy.", "The hull is built from a list of measured and predicted phases of these elements, in the same method. Most of those were relaxed by a learned potential and then loosely by DFT, which in a few left the potential's cell as it was.", "In our tests the cohesive energies of 22 transition metals missed by 0.4 eV per atom on average, and a compound carries its elements' errors in proportion.", "The states at the Fermi level are averaged over about 0.1 eV.", "A label such as Ta1 counts that element's sites, in the structure's order.", "The formation energy is relative to bcc Ta, antiferromagnetic bcc Cr and antiferromagnetic δ-Mn (lower in r²SCAN than its usual form).", "Our list of phases has no other structure of this formula, so none was compared.", "r²SCAN puts the magnetic metals Cr, Fe and Co too low in energy beside many of their compounds, so one that has been made can seem unstable, most of all where that element is among its competing phases. In our tests, the formation energies of CoSb, Co₂P, Zr₂Co, HfCo₂, FeGe, FeSi and Cr₃Si lay about 0.1 to 0.2 eV per atom above measured ones, but those of Pt's alloys with Cr or Fe (CrPt₃, FePt, FePt₃ and Fe₃Pt) lay about as far below.", "r²SCAN can give a metal moments that are too large, or that the real one lacks, and can choose the wrong order."], "structure": {"cell": {"a": 3.054, "c": 12.26}, "sites": [["Ta", "2g", 0, 0, 0.1277], ["Ta", "2g", 0, 0, 0.376], ["Cr", "1c", 0.5, 0.5, 0], ["Mn", "1d", 0.5, 0.5, 0.5], ["Mn", "2h", 0.5, 0.5, 0.2525]], "relaxed_in": "r²SCAN", "before_relaxation": {"source": "a calculated one from the Alexandria database", "space_group": "P4/mmm", "cell": {"a": 3.07, "c": 12.31}, "sites": [["Ta", "2g", 0, 0, 0.1263], ["Ta", "2g", 0, 0, 0.3755], ["Cr", "1c", 0.5, 0.5, 0], ["Mn", "1d", 0.5, 0.5, 0.5], ["Mn", "2h", 0.5, 0.5, 0.2523]]}}, "values": {"formation_energy_eV_per_atom": -0.08, "energy_above_hull_meV_per_atom": 20, "cohesive_energy_eV_per_atom": 5.7, "band_gap_eV": 0.0, "states_at_fermi_level_per_eV_per_atom": 0.32, "unenhanced_sommerfeld_coefficient_mJ_per_K2_per_mol_of_atoms": 0.75, "density_g_per_cm3": 13.66, "volume_Å3_per_atom": 14.29, "magnetic_order": "ferromagnetic", "kind_of_order_is_decided_in_this_method": true, "net_moment_μB_per_formula_unit": 0.79, "formation_energy_with_spin_orbit_eV_per_atom": -0.092, "band_gap_with_spin_orbit_eV": 0.0, "states_at_fermi_level_with_spin_orbit_per_eV_per_atom": 0.34, "dimensions_of_bonding": 3, "is_polar": false, "nearest_neighbours_Å": {"Ta–Mn": 2.64, "Ta–Cr": 2.67}, "neighbours": {"Ta1": "4 Mn at 2.65 Å, 4 Cr at 2.67 Å and 6 Ta (1 at 3.04, 4 at 3.05 and 1 at 3.13 Å)", "Ta2": "8 Mn at 2.64 Å and 6 Ta (2 at 3.04 and 4 at 3.05 Å)", "Cr": "8 Ta at 2.67 Å, 4 Cr at 3.05 Å and 2 Mn at 3.10 Å", "Mn1": "8 Ta at 2.64 Å and 6 Mn (2 at 3.03 and 4 at 3.05 Å)", "Mn2": "8 Ta (4 at 2.64 and 4 at 2.65 Å), 5 Mn (1 at 3.03 and 4 at 3.05 Å) and 1 Cr at 3.10 Å"}, "lowest_mixture_of_other_formulas": [{"formula": "TaMn", "space_group": "Pm-3m", "share_of_atoms": 0.75, "formation_energy_eV_per_atom": -0.131, "structure_is_by_analogy": true}, {"formula": "Ta", "space_group": "P-42_1m", "share_of_atoms": 0.125, "formation_energy_eV_per_atom": -0.01, "lies_below_the_elements_reference": true, "structure_is_from": "the Materials Project"}, {"formula": "Cr", "share_of_atoms": 0.125}], "energy_above_that_mixture_meV_per_atom": 20}, "notes_on_the_results": {"notes": ["The relaxed crystal is itself among the listed phases, one from Alexandria."]}, "run_times": {"relaxation_and_ground_state": ["The learned potential PET-OMat, first guess at the structure, which DFT may not use (8 atoms): 12 s on 4 vCPUs (AMD EPYC).", "Our DFT code, r²SCAN single point, 16 runs: from 10 s (8 atoms, 392 k-points, light settings) to 34 s (16 atoms, 196 k-points, spin-polarised, light settings) on 4 vCPUs (AMD EPYC), summing to 5.3 min.", "Our DFT code, r²SCAN single point, 6 runs (spin-polarised): from 19 s (16 atoms, 200 k-points, light settings) to 2.3 min (32 atoms, 256 k-points) on 16 vCPUs (AMD EPYC), summing to 5.6 min.", "Our DFT code, r²SCAN relaxation, 7 runs (spin-polarised): from 10 s (8 atoms, 324 k-points, 5 steps) to 2.4 min (32 atoms, 108 k-points, 5 steps) on 16 vCPUs (AMD EPYC), summing to 4.2 min.", "Our DFT code, r²SCAN single point, 6 runs (spin-polarised, light settings): from 48 s (8 atoms, 324 k-points) to 94 s (16 atoms, 196 k-points) on 4 vCPUs (AMD EPYC), summing to 7.7 min.", "Our DFT code, r²SCAN single point, 2 runs (16 atoms, 216 k-points, spin-polarised, light settings): 44 to 56 s each on 16 vCPUs (AMD EPYC).", "Our DFT code, r²SCAN single point with band energies (8 atoms, 1,024 k-points, bands at 196 k-points, spin-polarised): 19 s on 16 vCPUs (AMD EPYC).", "Our DFT code, r²SCAN single point with density of states (8 atoms, 200 k-points, 1,600-point k-mesh for the density of states, spin-polarised): 12 s on 16 vCPUs (AMD EPYC).", "Our DFT code, r²SCAN+SOC single point with density of states (8 atoms, 200 k-points, 1,600-point k-mesh for the density of states): 22 s on 16 vCPUs (AMD EPYC).", "Together these used 4.2 vCPU-hours."]}}